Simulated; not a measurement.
{"formula": "Hg3O2Cl2", "space_group": "P2_1/c", "property": "infrared spectrum", "method": {"name": "r²SCAN, from the harmonic vibrations at Γ and the Born charges", "program": "dft", "known_error": "In our tests of r²SCAN on 200 measured infrared and Raman lines of 41 crystals, half of the frequencies were within 1.6% and nine in ten within 7%, soft ones worst, but no intensity was compared with a measurement."}, "notes": ["By symmetry, the optical modes are 9Ag + 9Bg, seen in Raman spectra alone; and 11Au + 10Bu, seen in infrared spectra alone.", "Only a few kinds of bond are examined in naming a mode's motion, so it may also stretch others.", "The lines are at their harmonic, transverse frequencies. Stability away from Γ wasn't calculated. Intensities are areas, averaged over directions and for a mole of the formula as it's written. A relative one has the largest as 100, and is null where symmetry forbids the line. Brackets give the direction of the field that is absorbed. Only the main shares of the kinetic energy are given.", "The values leave out spin–orbit coupling."], "caution": "Some of these results are doubtful; see the notes after them.", "values": {"infrared_active_lines": 21, "strongest_line_cm-1": 531, "its_intensity_km_per_mol": 509, "total_intensity_km_per_mol": 2468, "highest_polar_longitudinal_frequency_cm-1": 565, "lines": [{"frequency_cm-1": 15, "symmetry": "Bu (⊥ b)", "relative_intensity": 0, "raman_active": false, "kinetic_energy": "Cl 49%, Hg 45%"}, {"frequency_cm-1": 32, "symmetry": "Ag", "relative_intensity": null, "raman_active": true, "kinetic_energy": "Hg 95%"}, {"frequency_cm-1": 36, "symmetry": "Au (∥ b)", "relative_intensity": 0, "raman_active": false, "kinetic_energy": "Hg 92%"}, {"frequency_cm-1": 39, "symmetry": "Bg", "relative_intensity": null, "raman_active": true, "kinetic_energy": "Hg 96%"}, {"frequency_cm-1": 42, "symmetry": "Ag", "relative_intensity": null, "raman_active": true, "kinetic_energy": "Hg 95%"}, {"frequency_cm-1": 53, "symmetry": "Au (∥ b)", "relative_intensity": 0, "raman_active": false, "kinetic_energy": "Hg 95%"}, {"frequency_cm-1": 59, "symmetry": "Bu (⊥ b)", "relative_intensity": 15, "raman_active": false, "kinetic_energy": "Hg 59%, Cl 40%"}, {"frequency_cm-1": 70, "symmetry": "Au (∥ b)", "relative_intensity": 0, "raman_active": false, "kinetic_energy": "Hg 95%"}, {"frequency_cm-1": 72, "symmetry": "Bu (⊥ b)", "relative_intensity": 0, "raman_active": false, "kinetic_energy": "Hg 89%"}, {"frequency_cm-1": 80, "symmetry": "Bg", "relative_intensity": null, "raman_active": true, "kinetic_energy": "Hg 91%"}, {"frequency_cm-1": 80, "symmetry": "Ag", "relative_intensity": null, "raman_active": true, "kinetic_energy": "Hg 96%"}, {"frequency_cm-1": 81, "symmetry": "Au (∥ b)", "relative_intensity": 0, "raman_active": false, "kinetic_energy": "Cl 75%, Hg 25%"}, {"frequency_cm-1": 85, "symmetry": "Au (∥ b)", "relative_intensity": 0, "raman_active": false, "kinetic_energy": "Hg 82%, Cl 16%"}, {"frequency_cm-1": 95, "symmetry": "Bg", "relative_intensity": null, "raman_active": true, "kinetic_energy": "Cl 81%"}, {"frequency_cm-1": 96, "symmetry": "Bu (⊥ b)", "relative_intensity": 8, "raman_active": false, "kinetic_energy": "Hg 83%, Cl 15%"}, {"frequency_cm-1": 104, "symmetry": "Bu (⊥ b)", "relative_intensity": 13, "raman_active": false, "kinetic_energy": "Cl 54%, Hg 42%"}, {"frequency_cm-1": 113, "symmetry": "Au (∥ b)", "relative_intensity": 2, "raman_active": false, "kinetic_energy": "Hg 83%"}, {"frequency_cm-1": 116, "symmetry": "Ag", "relative_intensity": null, "raman_active": true, "kinetic_energy": "Cl 93%"}, {"frequency_cm-1": 124, "symmetry": "Ag", "relative_intensity": null, "raman_active": true, "kinetic_energy": "Cl 93%"}, {"frequency_cm-1": 132, "symmetry": "Au (∥ b)", "relative_intensity": 52, "raman_active": false, "kinetic_energy": "Cl 86%"}, {"frequency_cm-1": 137, "symmetry": "Bg", "relative_intensity": null, "raman_active": true, "kinetic_energy": "Cl 93%"}, {"frequency_cm-1": 140, "symmetry": "Bu (⊥ b)", "relative_intensity": 1, "raman_active": false, "kinetic_energy": "Hg 79%, Cl 16%"}, {"frequency_cm-1": 140, "symmetry": "Bg", "relative_intensity": null, "raman_active": true, "kinetic_energy": "Hg 76%, Cl 21%"}, {"frequency_cm-1": 149, "symmetry": "Au (∥ b)", "relative_intensity": 0, "raman_active": false, "kinetic_energy": "Cl 84%"}, {"frequency_cm-1": 150, "symmetry": "Bu (⊥ b)", "relative_intensity": 60, "raman_active": false, "kinetic_energy": "Cl 87%"}, {"frequency_cm-1": 154, "symmetry": "Ag", "relative_intensity": null, "raman_active": true, "kinetic_energy": "Cl 96%"}, {"frequency_cm-1": 162, "symmetry": "Bg", "relative_intensity": null, "raman_active": true, "kinetic_energy": "Cl 79%, Hg 19%"}, {"frequency_cm-1": 252, "symmetry": "Ag", "relative_intensity": null, "raman_active": true, "kinetic_energy": "O 94%", "motion": "stretches Hg–O"}, {"frequency_cm-1": 292, "symmetry": "Bg", "relative_intensity": null, "raman_active": true, "kinetic_energy": "O 89%", "motion": "stretches Hg–O"}, {"frequency_cm-1": 325, "symmetry": "Bu (⊥ b)", "relative_intensity": 87, "raman_active": false, "kinetic_energy": "O 86%", "motion": "stretches Hg–O"}, {"frequency_cm-1": 344, "symmetry": "Bu (⊥ b)", "relative_intensity": 39, "raman_active": false, "kinetic_energy": "O 92%", "motion": "stretches Hg–O"}, {"frequency_cm-1": 347, "symmetry": "Au (∥ b)", "relative_intensity": 38, "raman_active": false, "kinetic_energy": "O 92%", "motion": "stretches Hg–O"}, {"frequency_cm-1": 395, "symmetry": "Au (∥ b)", "relative_intensity": 30, "raman_active": false, "kinetic_energy": "O 95%", "motion": "stretches Hg–O"}, {"frequency_cm-1": 398, "symmetry": "Bg", "relative_intensity": null, "raman_active": true, "kinetic_energy": "O 96%", "motion": "stretches Hg–O"}, {"frequency_cm-1": 414, "symmetry": "Ag", "relative_intensity": null, "raman_active": true, "kinetic_energy": "O 95%", "motion": "stretches Hg–O"}, {"frequency_cm-1": 474, "symmetry": "Ag", "relative_intensity": null, "raman_active": true, "kinetic_energy": "O 97%", "motion": "stretches Hg–O"}, {"frequency_cm-1": 485, "symmetry": "Bg", "relative_intensity": null, "raman_active": true, "kinetic_energy": "O 98%", "motion": "stretches Hg–O"}, {"frequency_cm-1": 513, "symmetry": "Au (∥ b)", "relative_intensity": 38, "raman_active": false, "kinetic_energy": "O 90%", "motion": "stretches Hg–O"}, {"frequency_cm-1": 531, "symmetry": "Bu (⊥ b)", "relative_intensity": 100, "raman_active": false, "kinetic_energy": "O 92%", "motion": "stretches Hg–O"}]}, "structure": {"cell": {"a": 6.314, "b": 6.947, "c": 6.903, "beta": 113.52}, "sites": [["Hg", "2a", 0, 0, 0], ["Hg", "4e", 0.4188, 0.1388, 0.7643], ["O", "4e", 0.3283, 0.1039, 0.0625], ["Cl", "4e", 0.2161, 0.6234, 0.9523]], "relaxed_in": "r²SCAN", "starting_structure": "a calculated one from the Materials Project"}, "ground_state": {"method": "r²SCAN", "program": "dft", "energy_above_hull_meV_per_atom": 9, "magnetic_order": "none"}, "notes_on_the_results": {"notes": ["The second strongest line, at 325 cm⁻¹, is 87% as strong as the strongest, so a small error could make them change places.", "The Born charges, as means over directions and each element's atoms, are 2.50 for Hg, −2.16 for O and −1.59 for Cl. A line's dipole needn't follow from the mean Born charges, since their principal values run from 1.33 to 3.35 for Hg, from −2.51 to −1.76 for O and from −1.91 to −1.17 for Cl.", "The lowest vibration at Γ, at 15 cm⁻¹, is too near zero to tell whether the crystal would distort.", "The remaining notes are on the crystal's structure and ground state.", "Another structure of this formula, a measured one (COD 2106236) in space group P2_1/c too but with its atoms arranged differently, lies 8 meV per atom below the crystal.", "At its size, the gap in r²SCAN is typically 20 to 40% too narrow, by our tests, and can be under half the real one."]}, "run_times": {"this_property": ["r²SCAN DFPT Γ-point phonons, permittivity and Born charges with their ground state (14 atoms, 150 k-points, 504-point k-mesh for the density and further k-points of its own for the field's response): 7.6 min on 16 vCPUs (Intel Xeon).", "r²SCAN DFPT Γ-point phonons with their ground state (14 atoms, 560 k-points): 10 s on one H100 GPU.", "Together these used 2.0 vCPU-hours and 10 s of an H100."]}}